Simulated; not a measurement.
{"formula": "MgAu2Ga", "space_group": "P6_3/mmc", "property": "surface energy and work function", "of": {"face": "(1 0 -1 2)", "termination": "half a plane of Au, with MgAu at 0.93 Å beneath it as cut"}, "method": {"name": "r²SCAN on a slab", "program": "dft", "known_error": "In our r²SCAN tests, work functions were 0.2 eV too low on average and up to 0.7 (37 faces of 16 crystals), and five elements' mean surface energies within 21% of measurement; compounds' are untested."}, "notes": ["The surface stress is rough: in our test on one face of a metal, it went from 0.8 to 1.9 N/m with the mesh and the thickness.", "The cut leaves half of one plane on each side, and a face that ends in a whole plane can have very different values.", "The cut breaks 15.8 Mg–Au (2.89 to 2.95 Å), 11.9 Au–Au (2.97 Å), 11.9 Au–Ga (2.65 Å) and 11.9 Mg–Ga (3.34 Å) bonds per nm², for the two new faces together.", "The slab is bare and stoichiometric. A learned potential (PET-OMat) chose its cut and starting positions, from which r²SCAN relaxed it. A reconstruction may have been missed, and no other thickness was tried.", "The values leave out spin–orbit coupling."], "structure": {"cell": {"a": 4.387, "c": 8.682}, "sites": [["Mg", "2c", "1/3", "2/3", 0.25], ["Au", "4f", "1/3", "2/3", 0.5897], ["Ga", "2a", 0, 0, 0]], "relaxed_in": "r²SCAN", "starting_structure": "a measured one from the Crystallography Open Database", "slab": {"atoms": 32, "thickness_A": 11.4, "surface_cell": {"a": 4.39, "b": 11.54, "gamma": 90.0}}}, "values": {"surface_energy_J_per_m2": 0.99, "work_function_eV": 4.14, "tensile_surface_stress_averaged_over_directions_N_per_m": 0.2, "outer_atoms_move_out_from_slab_middle_A": {"Au": -0.37}}, "ground_state": {"method": "r²SCAN", "program": "dft", "energy_above_hull_meV_per_atom": 0, "magnetic_order": "none"}, "notes_on_the_results": {"notes": ["Another cut of this face gives 0.97 J/m², as the mean of its two sides."]}, "run_times": {"this_property": ["The learned potential PET-OMat, first guess at the structure, which DFT may not use (8 atoms): 7 s on 4 vCPUs (AMD EPYC).", "The learned potential PET-OMat, screening and relaxations of candidate slabs, 3 runs (at most 112 atoms): from 49 s (1 face) to 8.3 min (13 faces) on 16 vCPUs, summing to 10 min.", "r²SCAN relaxation in a fixed cell, 7 runs (cell with vacuum): from 24 s (16 atoms, 81 k-points, 6 steps) to 2.0 min (32 atoms, 45 k-points, 6 steps) on 16 vCPUs (AMD EPYC), summing to 8.5 min.", "r²SCAN single point, 8 runs: from 14 s (16 atoms, 169 k-points, cell with vacuum) to 2.0 min (32 atoms, 104 k-points, cell with vacuum) on 16 vCPUs (AMD EPYC), summing to 8.4 min.", "r²SCAN single point, 3 runs (8 atoms): from 25 s (1,352 k-points) to 2.2 min (1,495 k-points) on 4 vCPUs (AMD EPYC), summing to 4.0 min.", "Together these used 7.4 vCPU-hours.", "These runs were for 7 cuts of its faces together."]}}